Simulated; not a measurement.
{"formula": "Ba3Rh2WO9", "space_group": "P6_3/mmc", "property": "spin–orbit splittings at the band edges", "method": {"name": "r²SCAN with spin–orbit coupling", "program": "dft", "known_error": "In our tests on 11 semiconductors with no atom heavier than tellurium, r²SCAN's split-off energies were typically 5% under the measured ones (in Carrier and Wei, arXiv:cond-mat/0403409), while its gaps are usually too narrow, and its spin splittings have had only one test against measurement (Sakano et al., arXiv:1205.3005)."}, "notes": ["The bands, and so the gap, were made self-consistent with spin–orbit coupling, with no atom moved.", "The crystal has an inversion, which with time reversal keeps every level twofold, so no band's spins are split.", "The remaining notes are on the crystal's structure and ground state.", "In our tests on compounds of Rh, Ir, Pd, Pt or Au with oxygen or a halogen, the gap in r²SCAN was typically 30 to 50% narrower than HSE06's, which may itself be too wide."], "values": {"r²SCAN_gap_without_the_coupling_eV": 1.83, "r²SCAN_gap_with_the_coupling_eV": 1.78, "valence_top_at": "M", "conduction_bottom_at": "M", "valence_spin_splitting_meV": 0, "valence_spin_splitting_coefficient_α_eV_Å": 0, "conduction_spin_splitting_meV": 0, "conduction_spin_splitting_coefficient_α_eV_Å": 0}, "structure": {"cell": {"a": 5.728, "c": 14.348}, "sites": [["Ba", "2b", 0, 0, 0.25], ["Ba", "4f", "1/3", "2/3", 0.0986], ["Rh", "4f", "1/3", "2/3", 0.6563], ["W", "2a", 0, 0, 0], ["O", "6h", 0.5152, 0.0304, 0.25], ["O", "12k", 0.1586, 0.3172, 0.5766]], "relaxed_in": "r²SCAN", "starting_structure": "a guess, made by putting other elements into another crystal's structure, and relaxing or resizing it with learned potentials"}, "ground_state": {"method": "r²SCAN", "program": "dft", "energy_above_hull_meV_per_atom": 0, "magnetic_order": "none"}, "notes_on_the_results": {"notes": ["Without the coupling, the valence edge at M has three levels within 226 meV. With it, the second pair of levels there lies 161 meV lower than the first, and the third 269 meV lower. The closest fit to one threefold level has a split-off energy of 122 meV. That doesn't count as a value, since without the coupling another level lies only 74 meV beyond them, and may be among those pairs.", "Without the coupling, the conduction edge isn't a threefold level that lies clear of the other bands, so it gets no split-off energy."]}, "run_times": {"this_property": ["r²SCAN+SOC single point with band energies (30 atoms, 32 k-points, with a search for the band edges over many further k-points): 21 s on 16 vCPUs (AMD EPYC)."]}}